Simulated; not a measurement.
{"formula": "InAs", "space_group": "P6_3mc", "property": "point defect", "of": {"defect": "interstitial In"}, "method": {"name": "DD-RSH-CAM supercell at one k-point, with the atoms held where r²SCAN+rVV10 left them after a search in PBEsol, and corrected for its size", "program": "VASP 6.6.1, with our DFT code for the band gap and the permittivities, and pydefect 0.10.1 for the correction", "known_error": "This sort of defect wasn't checked systematically, but donors' levels deeper than 0.1 eV were 0.4 eV from measured ones on average, and anion vacancies' 0.2 eV."}, "notes": ["Those differ slightly, which adds to the error of any difference between the runs, and can by itself fail a check.", "A shallow level's depth isn't the hybrid's own, since the model takes its mass and permittivity from the study in r²SCAN."], "caution": "Some of these results are doubtful; see the notes after them.", "structure": {"cell": {"a": 4.291, "c": 7.054}, "sites": [["In", "2b", "1/3", "2/3", 0], ["As", "2b", "1/3", "2/3", 0.3743]], "relaxed_in": "r²SCAN+rVV10", "starting_structure": "a calculated one from the Open Quantum Materials Database"}, "values": {"host_band_gap_eV": 0.56, "stable_charges": [2, 1, 0], "further_charges_may_be_stable": true, "transition_levels": [{"charges": "+2/+1", "above_valence_band_eV": 0.02, "below_conduction_band_eV": 0.54}, {"charges": "+1/0", "above_valence_band_eV": 0.56, "below_conduction_band_eV": 0.0, "kind": "shallow donor"}]}, "ground_state": {"method": "r²SCAN+rVV10", "program": "our DFT code", "energy_above_hull_meV_per_atom": 7, "magnetic_order": "none"}, "notes_on_the_results": {"notes": ["Charges from +3 to +1 were calculated, in a supercell of 48 atoms whose images lie 11.1 Å apart. There, at one mean-value k-point, away from Γ, VASP relaxed ten defect structures with PBEsol, and then, with r²SCAN+rVV10, the best at each charge that the defect held. A relaxation stops, often at its first step in the second functional, once it is predicted to gain under 4 meV more in the first or 8 meV in the second, and that gain is counted. One that runs out of steps may have up to 50 meV left. The size correction (after Kumagai and Oba) uses a static permittivity of 13.1 to 14.5 by axis, from our DFT code's perturbation theory with r²SCAN. That functional gives this crystal a direct gap of only 0.21 eV, so the permittivity is a rough one, from a coarse k-mesh that avoids the points of high symmetry.", "VASP then ran DD-RSH-CAM on three of the defect's structures and on the perfect cell, with the atoms held. Those are the states that were stable in r²SCAN or might become so, and the hybrid hasn't tested any other charge. The valence-band top is the perfect cell's highest level, moved by r²SCAN's step from its k-point to the true top, and the gap of 0.6 eV is DD-RSH-CAM's by our DFT code. DD-RSH-CAM's share of exact exchange falls from 100% at short range to 8% at long range, which is the inverse of the crystal's electronic permittivity, and is half way between at 0.4 Å.", "As the Fermi level rises through the gap, the defect's charge goes from +2 to +1, then 0. (+2/+1) lies 0.02 eV above the valence-band top and 0.54 eV below the conduction-band bottom. (+1/0) is shallow: no supercell had that charge, and a hydrogen-like model with a calculated band mass of 0.049 free-electron masses binds it by under 0.01 eV. No negative state was found to be stable in the gap.", "Counting from the valence-band top, the study from r²SCAN+rVV10's energies, in HSE06's gap of 0.5 eV, has (+1/0) shallow, under 0.01 eV from the conduction-band bottom by a hydrogen-like model.", "At a charge of +2, with one unpaired electron and 37% of the atoms' spin on one In, it has 6 As at 2.83 to 3.25 Å and 4 In at 3.04 to 3.44 Å. At a charge of +1, it has 6 As at 2.88 to 3.28 Å and 6 In at 3.00 to 3.45 Å.", "No run was made at a charge of 0, so a deeper state there isn't ruled out. No run was made at a negative charge, since the search stops where PBEsol shows no level of the defect's own for more electrons, so such a state isn't ruled out. That near the valence-band top, and at so high a charge, (+2/+1) may not lie in the gap at all, given the error of the correction for the cell's size.", "Each charge's spin was chosen in PBEsol, at a k-point that splits degenerate levels, so a higher one may be the true one. With so narrow a gap in r²SCAN the bands are far from parabolic, so the band mass is rough, and so is a shallow level's depth. Only the nearest neighbours are listed, so longer bonds may be left out.", "The remaining notes are on the crystal's structure and ground state.", "The crystal lies 7 meV per atom above another structure of this formula, a measured one (COD 1537448) in space group F-43m.", "In r²SCAN+rVV10, a gap as narrow as this crystal's is often half the real one, or less."]}, "run_times": {"this_property": ["Our DFT code, r²SCAN DFPT permittivity and Born charges with their ground state (4 atoms, 486 k-points, 1,568-point k-mesh for the density and further k-points of its own for the field's response): 95 s on 4 vCPUs (AMD EPYC).", "Our DFT code, RPA@r²SCAN dielectric matrix at one q-point with its ground state (4 atoms, 2×2×2 k-mesh, 1,010 empty bands, 150 eV screening cutoff): 9 s on 16 vCPUs (AMD EPYC).", "Our DFT code, DD-RSH-CAM single point (4 atoms, 196 k-points): 25 s on 16 vCPUs (AMD EPYC).", "Our DFT code, DD-RSH-CAM's screened stand-in single point with band energies (4 atoms, 196 k-points, bands at 3 k-points): 36 s on 16 vCPUs (AMD EPYC).", "Our DFT code, r²SCAN single point, 2 runs (4 atoms): 6 s (108 k-points) and 10 s (486 k-points) on 4 vCPUs (Intel Xeon).", "Our DFT code, r²SCAN single point with band energies, 3 runs (4 atoms): from 6 s (245 k-points, bands at 3 k-points) to 14 s (245 k-points, bands at 112 k-points) on 4 vCPUs, summing to 28 s.", "Our DFT code, HSE06 single point (4 atoms, 196 k-points): 16 s on 16 vCPUs (AMD EPYC).", "Our DFT code, HSE06 single point with band energies (4 atoms, 196 k-points, bands at 3 k-points): 43 s on 16 vCPUs (AMD EPYC).", "Our DFT code, r²SCAN DFPT permittivity and Born charges with their ground state (4 atoms, 75 k-points): 95 s on 4 vCPUs (AMD EPYC).", "Our DFT code, r²SCAN DFPT Γ-point phonons with their ground state (4 atoms, 75 k-points): 3.8 min on 4 vCPUs (AMD EPYC).", "pydefect, finite-size charge corrections, 16 runs: 2 to 3 s each on 4 vCPUs, summing to 33 s.", "Its runs, timed or not, include those on the perfect crystal, and the semilocal search for the defect's structures."]}}